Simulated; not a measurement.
{"formula": "Y2Au2In", "space_group": "P4/mbm", "property": "relaxed structure and formation energy", "method": {"name": "r²SCAN", "program": "our DFT code", "known_error": "On alloys and other crystals with few anions or none in our tests, it missed measured formation enthalpies by 0.05 eV per atom and volumes by 1.5% on average."}, "notes": ["A learned potential took the relaxation's first steps, and DFT finished it. No distortion of lower symmetry was looked for, except any that an order of spins or orbitals brings, so the crystal may be unstable against one.", "The values with spin–orbit coupling rest on a further run, with no atom moved. All the others leave it out. In our tests on six compounds, our DFT code and VASP differed by 0.01 eV per atom on average in the coupling's effect on the formation energy.", "The hull is built from a list of measured and predicted phases of these elements, in the same method. Most of those were relaxed by a learned potential and then loosely by DFT, which in a few left the potential's cell as it was.", "In our tests the cohesive energies of 22 transition metals missed by 0.4 eV per atom on average, and a compound carries its elements' errors in proportion.", "The states at the Fermi level are averaged over about 0.1 eV.", "The formation energy is relative to hcp Y (ferromagnetic in r²SCAN, unlike the real metal; the moments lower it by about 40 meV per atom), fcc Au and tetragonal In.", "Our list of phases has no other structure of this formula, so none was compared.", "The relaxed crystal is itself among the listed phases, one from the Materials Project."], "structure": {"cell": {"a": 7.919, "c": 3.731}, "sites": [["Y", "4g", 0.1697, 0.6697, 0], ["Au", "4h", 0.3717, 0.8717, 0.5], ["In", "2b", 0, 0, 0.5]], "relaxed_in": "r²SCAN", "before_relaxation": {"source": "a calculated one from the Materials Project", "space_group": "P4/mbm", "cell": {"a": 7.822, "c": 3.827}, "sites": [["Y", "4g", 0.1699, 0.6699, 0], ["Au", "4h", 0.3708, 0.8708, 0.5], ["In", "2b", 0, 0, 0.5]]}}, "values": {"formation_energy_eV_per_atom": -0.912, "energy_above_hull_meV_per_atom": 0, "cohesive_energy_eV_per_atom": 4.41, "band_gap_eV": 0.0, "states_at_fermi_level_per_eV_per_atom": 0.63, "unenhanced_sommerfeld_coefficient_mJ_per_K2_per_mol_of_atoms": 1.49, "density_g_per_cm3": 9.74, "volume_Å3_per_atom": 23.4, "magnetic_order": "none", "formation_energy_with_spin_orbit_eV_per_atom": -0.939, "band_gap_with_spin_orbit_eV": 0.0, "states_at_fermi_level_with_spin_orbit_per_eV_per_atom": 0.65, "dimensions_of_bonding": 3, "is_polar": false, "nearest_neighbours_Å": {"Au–Au": 2.87, "Y–Au": 2.93, "Au–In": 3.11}, "neighbours": {"Y": "6 Au (2 at 2.93 and 4 at 3.03 Å) and 4 In at 3.48 Å", "Au": "1 Au at 2.87 Å, 6 Y (2 at 2.93 and 4 at 3.03 Å) and 2 In at 3.11 Å", "In": "4 Au at 3.11 Å, 8 Y at 3.48 Å and 2 In at 3.73 Å"}, "shortest_distances_of_other_pairs_Å": {"Y–Y": 3.73}, "lowest_mixture_of_other_formulas": [{"formula": "YAuIn", "space_group": "P-62m", "share_of_atoms": 0.6, "formation_energy_eV_per_atom": -0.868, "structure_is_from": "the Materials Project"}, {"formula": "YAu", "space_group": "Cmcm", "share_of_atoms": 0.4, "formation_energy_eV_per_atom": -0.957, "structure_is_from": "the Materials Project"}], "energy_above_that_mixture_meV_per_atom": -9}, "notes_on_the_results": {"notes": ["No lower state came from starting with parallel or opposed spins."]}, "run_times": {"relaxation_and_ground_state": ["Our DFT code, r²SCAN single point, 9 runs (10 atoms): from 6 s (192 k-points, light settings) to 78 s (160 k-points, spin-polarised, light settings) on 4 vCPUs, summing to 4.8 min.", "Our DFT code, r²SCAN single point, 2 runs (20 atoms, 96 k-points, spin-polarised, light settings): 13 to 25 s each on 16 vCPUs.", "Our DFT code, r²SCAN single point (20 atoms, 96 k-points, spin-polarised, light settings): 6 s on one H100 GPU.", "Our DFT code, r²SCAN relaxation, 2 runs (10 atoms): 19 s (160 k-points, 5 steps) and 26 s (400 k-points, 4 steps) on 16 vCPUs.", "Our DFT code, r²SCAN single point with band energies (10 atoms, 192 k-points, bands at 118 k-points): 13 s on 16 vCPUs (AMD EPYC).", "Our DFT code, r²SCAN single point with density of states (10 atoms, 108 k-points, 864-point k-mesh for the density of states): 17 s on 4 vCPUs (AMD EPYC).", "Our DFT code, r²SCAN+SOC single point with density of states (10 atoms, 108 k-points, 864-point k-mesh for the density of states): 89 s on 16 vCPUs (AMD EPYC).", "Together these used 70 vCPU-minutes and 6 s of an H100."]}}